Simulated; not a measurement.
{"formula": "Pd2Pt6In", "space_group": "P4_2/mnm", "property": "relaxed structure and formation energy", "method": {"name": "r²SCAN", "program": "our DFT code", "known_error": "On alloys and other crystals with few anions or none in our tests, it missed measured formation enthalpies by 0.05 eV per atom and volumes by 1.5% on average. Its competing phases and elements may have used any of our builds. Put on one zero, their energies agreed within 0.13 meV per atom in nine of ten, but about one magnetic run in fifty ended in another state."}, "notes": ["A learned potential took the relaxation's first steps, and DFT finished it. No distortion of lower symmetry was looked for, except any that an order of spins or orbitals brings, so the crystal may be unstable against one.", "The values with spin–orbit coupling rest on a further run, with no atom moved. All the others leave it out. In our tests on six compounds, our DFT code and VASP differed by 0.01 eV per atom on average in the coupling's effect on the formation energy.", "The hull is built from a list of measured and predicted phases of these elements, in the same method. Most of those were relaxed by a learned potential and then loosely by DFT, which in a few left the potential's cell as it was.", "In our tests the cohesive energies of 22 transition metals missed by 0.4 eV per atom on average, and a compound carries its elements' errors in proportion.", "The states at the Fermi level are averaged over about 0.1 eV.", "A label such as Pt1 counts that element's sites, in the structure's order.", "The formation energy is relative to fcc Pd (ferromagnetic in r²SCAN, unlike the real metal; the moments lower that metal by about 10 meV per Pd atom), fcc Pt and tetragonal In.", "Our list of phases has no other structure of this formula, so none was compared."], "values": {"formation_energy_eV_per_atom": -0.231, "energy_above_hull_meV_per_atom": 0, "cohesive_energy_eV_per_atom": 5.2, "band_gap_eV": 0.0, "states_at_fermi_level_per_eV_per_atom": 0.98, "unenhanced_sommerfeld_coefficient_mJ_per_K2_per_mol_of_atoms": 2.32, "density_g_per_cm3": 17.77, "volume_Å3_per_atom": 15.55, "magnetic_order": "none", "formation_energy_with_spin_orbit_eV_per_atom": -0.218, "band_gap_with_spin_orbit_eV": 0.0, "states_at_fermi_level_with_spin_orbit_per_eV_per_atom": 0.99, "dimensions_of_bonding": 3, "is_polar": false, "nearest_neighbours_Å": {"Pd–In": 2.77, "Pt–Pt": 2.78}, "neighbours": {"Pd": "2 In at 2.77 Å and 10 Pt (2 at 2.79, 2 at 2.80 and 6 at 2.82 Å) [cuboctahedron]", "Pt1": "6 Pt (4 at 2.78 and 2 at 2.82 Å), 4 Pd (2 at 2.79 and 2 at 2.82 Å) and 2 In at 2.83 Å [cuboctahedron]", "Pt2": "8 Pt at 2.78 to 2.82 Å, 3 Pd (1 at 2.80 and 2 at 2.82 Å) and 1 In at 2.83 Å [cuboctahedron]", "In": "4 Pd at 2.77 Å and 8 Pt at 2.83 Å [cuboctahedron]"}, "shortest_distances_of_other_pairs_Å": {"Pd–Pd": 3.9, "In–In": 3.92}, "lowest_mixture_of_other_formulas": [{"formula": "Pd2Pt3In", "space_group": "Fddd", "share_of_atoms": 0.667, "formation_energy_eV_per_atom": -0.342, "structure_is_by_analogy": true}, {"formula": "Pt", "share_of_atoms": 0.333}], "energy_above_that_mixture_meV_per_atom": -2}, "structure": {"cell": {"a": 8.446, "c": 3.925}, "sites": [["Pd", "4f", 0.3369, 0.3369, 0], ["Pt", "4g", 0.3288, 0.6712, 0], ["Pt", "8i", 0.0054, 0.3346, 0], ["In", "2a", 0, 0, 0]], "relaxed_in": "r²SCAN", "before_relaxation": {"source": "a guess, made by putting other elements into another crystal's structure, and relaxing or resizing it with learned potentials", "space_group": "P4_2/mnm", "cell": {"a": 8.459, "c": 3.927}, "sites": [["Pd", "4f", 0.3379, 0.3379, 0], ["Pt", "4g", 0.3291, 0.6709, 0], ["Pt", "8i", 0.0049, 0.3342, 0], ["In", "2a", 0, 0, 0]]}}, "notes_on_the_results": {"notes": ["The relaxed crystal is itself among the listed phases, one built by analogy with a form of Pd₂Pt₆Sn.", "No lower state came from starting with parallel or opposed spins."]}, "run_times": {"relaxation_and_ground_state": ["The learned potential PET-MAD, first guess at the structure, which DFT may not use (18 atoms): 13 s on 4 vCPUs (Intel Xeon).", "Our DFT code, r²SCAN single point, 9 runs (18 atoms): from 23 s (108 k-points, light settings) to 45 s (108 k-points, spin-polarised, light settings) on 4 vCPUs (Intel Xeon), summing to 5.5 min.", "Our DFT code, r²SCAN single point, 9 runs (18 atoms): from 10 s to 26 s (both of those: 108 k-points, spin-polarised, light settings) on 16 vCPUs (Intel Xeon), summing to 3.0 min.", "Our DFT code, r²SCAN relaxation, 2 runs (18 atoms): 16 s (160 k-points, 5 steps) and 21 s (350 k-points, 4 steps) on 16 vCPUs (Intel Xeon).", "Our DFT code, r²SCAN single point with band energies (18 atoms, 160 k-points, bands at 103 k-points): 19 s on 16 vCPUs (Intel Xeon).", "Our DFT code, r²SCAN single point with density of states (18 atoms, 64 k-points, 512-point k-mesh for the density of states): 16 s on 16 vCPUs (Intel Xeon).", "Our DFT code, r²SCAN+SOC single point with density of states (18 atoms, 64 k-points, 512-point k-mesh for the density of states): 43 s on 16 vCPUs (Intel Xeon).", "Together these used 1.7 vCPU-hours."]}}